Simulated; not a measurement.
{"formula": "LaAlO3", "space_group": "R-3c", "property": "relaxed structure and ground state", "method": {"name": "HSEsol", "program": "dft", "in_general": "The crystal is relaxed with density functional theory in a plane-wave PAW code, using HSEsol, a hybrid of PBEsol with a quarter of exact exchange at short range, with spin. DFT starts from a learned potential's guess (PET-MAD or PET-OMat) where that lies near the starting structure, and from the starting structure too where the guess goes far. A few collinear magnetic orders are tried wherever a moment survives, and the relaxation keeps the starting symmetry unless such an order lowers it. All this is at 0 K, for perfectly ordered crystals, without zero-point energy, spin–orbit coupling, a Hubbard U or long-range dispersion forces. Here r²SCAN relaxes each crystal first and searches its magnetic orders. HSEsol then relaxes it again on a coarser k-mesh, and its energy is corrected to the usual mesh by the change that r²SCAN shows between the two. In HSE06, where we tested it, that leaves an error of about 2 meV per atom in an insulator, and up to 20 in a metal. Where both functionals give a crystal no moments and a gap of over 0.15 eV, and r²SCAN shows that the coarser mesh displaces its structure, that is corrected in the same way.", "caveats": ["HSEsol keeps HSE06's screening length, which HSE06's authors chose partly by its agreement with 13 solids' measured band gaps, and this crystal may have been among them."]}, "values": {"volume_Å3_per_atom": 10.61, "density_g_per_cm3": 6.7, "formation_energy_eV_per_atom": -3.564, "band_gap_eV": 5.38, "least_direct_gap_eV": 5.41, "magnetic_order": "none"}, "structure": {"cell": {"a": 5.321, "c": 12.978}, "sites": [["La", "6a", 0, 0, 0.25], ["Al", "6b", 0, 0, 0], ["O", "18e", 0.4673, 0, 0.25]], "relaxed_in": "HSEsol", "starting_structure": "a measured one from the Crystallography Open Database", "before_relaxation": {"space_group": "R-3c", "cell": {"a": 5.36, "c": 13.086}, "sites": [["La", "6a", 0, 0, 0.25], ["Al", "6b", 0, 0, 0], ["O", "18e", 0.4719, 0, 0.25]]}}, "measured": ["Measured at an unlisted temperature: a = 5.360 Å and c = 13.086 Å (Journal of Physics: Condensed Matter 12, 349, 2000; COD 1521190). The relaxed volume is 2.3% smaller. In the measured cell, the relaxed fractional coordinates put every atom within 0.03 Å of its measured place."], "notes_on_the_results": {"notes": ["Relaxed LaAlO₃: space group R-3c, 10 atoms in the primitive cell, 10.61 Å³ per atom, 6.70 g/cm³", "Neighbours: La has 12 O (3 at 2.49, 6 at 2.66 and 3 at 2.83 Å) [LaO₁₂ cuboctahedron]. Al has 6 O at 1.89 Å [AlO₆ octahedron]. O has 2 Al at 1.89 Å (169° apart) and 4 La (1 at 2.49, 2 at 2.66 and 1 at 2.83 Å). The shortest La–Al distance is 3.24 Å, La–La 3.76 Å and Al–Al 3.76 Å.", "Formation energy: −3.564 eV per atom, from double hcp La (space group P6_3/mmc), fcc Al (space group Fm-3m) and O₂ molecules.", "Magnetism: no moments.", "r²SCAN had relaxed the crystal to 10.91 Å³ per atom.", "Band gap (HSEsol): 5.38 eV, indirect, from the zone-boundary point k = (0, 0.5, 1) to Γ. The least direct gap is 5.41 eV, at Γ. On this structure r²SCAN's gap is 4.52 eV, and its least direct gap is 4.54 eV. Here k is in the reciprocal axes of the conventional cell."]}, "run_times": {"this_calculation": ["r²SCAN single point, 4 runs (10 atoms): from 3 s (3×3×3 k-mesh) to 11 s (108 k-points, spin-polarised) on 4 vCPUs, summing to 24 s.", "r²SCAN relaxation (10 atoms, 108 k-points, 6 steps): 8 s on 4 vCPUs (Intel Xeon).", "HSEsol relaxation (10 atoms, 3×3×3 k-mesh, 6 steps): 61 s on 16 vCPUs (Intel Xeon).", "r²SCAN single point with band energies, 2 runs (10 atoms, 108 k-points): 4 s (bands at 66 k-points) and 4 s (bands at 16 k-points) on 4 vCPUs (AMD EPYC).", "HSEsol single point with band energies (10 atoms, 4×4×4 k-mesh, bands at 1 k-point): 15 s on 16 vCPUs (AMD EPYC).", "Together these used 23 vCPU-minutes."]}}